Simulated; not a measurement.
{"formula": "La2AgZn4Si3", "space_group": "P-4m2", "property": "optical response and colour of a metal", "method": {"name": "r²SCAN", "program": "dft", "known_error": "In our tests on 21 metals, its reflectance near 633 nm missed the measured one by 4 percentage points in the median, but by 19 to 28 in copper, TiN and AuAl₂, and in an earlier test by 38 in VN."}, "notes": ["The spectrum is that of independent particles, without local fields or spin–orbit coupling. The free electrons' damping isn't calculated, but taken as 0.1 eV. The transitions between bands are smeared by 0.1 eV, and their lifetimes, which would smooth peaks and dips, are left out.", "A reflectance is a flat surface's at normal incidence, and the colour is that of its mirror reflection in daylight. They and ε are means over polarisations. The film is free-standing and has that mean ε, and the sunlight is AM1.5G. The sphere is far smaller than the wavelength, and a value for a range is a mean over photon energy.", "r²SCAN misplaces the f levels of La, so the transitions from or to them are unreliable.", "The lowest plasmon is taken as the first energy at which ε₁ rises through zero with an ε₂ under 2, or under 5 if that zero is sharp. The strongest peak of energy loss can lie far higher. Over 8 eV ε₁ often grazes zero, so the plasmon can be many eV wide, and another zero could have counted. Its energy hasn't been tested against measurement."], "values": {"unscreened_plasma_energy_of_free_electrons_eV": 2.89, "least_unscreened_plasma_energy_over_polarisations_eV": 1.55, "polarisation_of_plasmon_and_onset": "across c", "lowest_plasmon_eV": 13.76, "interband_onset_eV": null, "reflectance_percent": {"450 nm": 54, "550 nm": 54, "633 nm": 54, "650 nm": 54}, "permittivity_at_633_nm": {"ε1": 5.2, "ε2": 24}, "interband_ε2": {"0.5 eV": 34, "0.75 eV": 33, "1 eV": 36, "1.25 eV": 29, "1.5 eV": 26, "2 eV": 24, "3 eV": 18, "5 eV": 7.7}, "colour_CIELAB": {"L*": 79, "a*": -1, "b*": 0, "C*": 1}, "sunlight_absorbed_by_an_opaque_piece_percent": 44, "daylight_through_a_10_nm_film_percent": 18, "width_of_hyperbolic_range_eV": 0.0, "absorption_of_a_small_sphere_in_water_um2_per_um3": {"400 to 700 nm": 12, "700 to 1350 nm": 4.4}, "mean_interband_ε2_from_800_to_2500_nm": 32}, "structure": {"cell": {"a": 4.262, "c": 10.445}, "sites": [["La", "2g", 0, 0.5, 0.2556], ["Ag", "1a", 0, 0, 0], ["Zn", "1c", 0.5, 0.5, 0.5], ["Zn", "1d", 0, 0, 0.5], ["Zn", "2g", 0, 0.5, 0.8657], ["Si", "1b", 0.5, 0.5, 0], ["Si", "2g", 0, 0.5, 0.6332]], "relaxed_in": "r²SCAN", "starting_structure": "a calculated one from the Alexandria database"}, "ground_state": {"method": "r²SCAN", "program": "dft", "energy_above_hull_meV_per_atom": 42, "magnetic_order": "none"}, "notes_on_the_results": {"notes": ["The free electrons' plasma energy is 2.89 eV (3.4 across c and 1.5 along c). The plasmon is given for light polarised across c, where the crystal conducts best. That polarisation's ε₁ first rises through zero at 0.65 eV, but with an ε₂ of 36 that is too damped to count as a plasmon. The lowest zero that is sharp, or has little loss, is the plasmon at 13.76 eV.", "For light polarised across c, the ε₂ of the transitions between bands is already over 1 at 0.3 eV, the lowest energy that is looked at, so no onset is given. A clear window, in which it stays under 1 just above the plasmon, is looked for only where the plasmon lies under 5 eV.", "The absorption of a small sphere of it in water has no strong, clear peak between 0.5 and 5 eV, but rises to 70 μm² per μm³ by 5 eV. The sphere's plasmon needs ε₁ near −3.5 and a small ε₂.", "From 2.26 eV to 2.75 eV, ε₁ is negative for one polarisation and positive for another, and that is the widest of several such stretches. But to count as hyperbolic it has to be larger in size than ε₂ in both, and no such range is 0.05 eV wide. Within that stretch it comes nearest at 2.47 eV, where ε is 2.2 + 24i across c and −1.7 + 20i along c."]}, "run_times": {"this_property": ["r²SCAN single point with independent-particle optics (10 atoms, 294 k-points, 147-point k-mesh for the optics, 132 bands, k·p interpolation between the k-points): 69 s on 4 vCPUs (AMD EPYC)."]}}